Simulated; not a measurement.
{"formula": "Li4HI5", "space_group": "Cm", "property": "spin–orbit splittings at the band edges", "method": {"name": "r²SCAN with spin–orbit coupling", "program": "dft", "known_error": "In our tests on 11 semiconductors with no atom heavier than tellurium, r²SCAN's split-off energies were typically 5% under the measured ones (in Carrier and Wei, arXiv:cond-mat/0403409), while its gaps are usually too narrow, and its spin splittings have had only one test against measurement (Sakano et al., arXiv:1205.3005)."}, "notes": ["The bands, and so the gap, were made self-consistent with spin–orbit coupling, with no atom moved.", "Coordinates of k are in the reciprocal axes of the conventional cell.", "The remaining notes are on the crystal's structure and ground state.", "The gap of a halide in r²SCAN+rVV10 is typically 25 to 35% too narrow, by our tests.", "With spin–orbit coupling a gap in r²SCAN+rVV10 is usually too narrow, so it needn't be nearer the real one than the gap without."], "values": {"r²SCAN_gap_without_the_coupling_eV": 3.39, "r²SCAN_gap_with_the_coupling_eV": 3.09, "valence_top_at": "Γ", "conduction_bottom_at": "near k = (1, 0.02, 0)", "valence_spin_splitting_meV": 0, "valence_spin_splitting_coefficient_α_eV_Å": 0.06, "conduction_spin_splitting_meV": 10, "conduction_spin_splitting_coefficient_α_eV_Å": 0.17}, "structure": {"cell": {"a": 7.789, "b": 4.542, "c": 17.655, "beta": 93.33}, "sites": [["Li", "2a", 0, 0, 0], ["Li", "2a", 0.0601, 0, 0.4125], ["Li", "2a", 0.3627, 0, 0.2056], ["Li", "2a", 0.6391, 0, 0.7953], ["H", "2a", 0.8151, 0, 0.5261], ["I", "2a", 0.0026, 0, 0.5723], ["I", "2a", 0.022, 0, 0.1603], ["I", "2a", 0.2976, 0, 0.7473], ["I", "2a", 0.387, 0, 0.3656], ["I", "2a", 0.6592, 0, 0.955]], "relaxed_in": "r²SCAN+rVV10", "starting_structure": "a calculated one from the Alexandria database"}, "ground_state": {"method": "r²SCAN+rVV10", "program": "dft", "energy_above_hull_meV_per_atom": 36, "magnetic_order": "none"}, "notes_on_the_results": {"notes": ["Without the coupling, the valence edge at Γ has three levels within 74 meV. With it, the second pair of levels there lies 82 meV lower than the first, and the third 499 meV lower. The closest fit to one threefold level has a split-off energy of 455 meV. That doesn't count as a value, since without the coupling another level lies 462 meV lower, and the coupling here may be strong enough to mingle the two.", "Without the coupling, the conduction edge isn't a threefold level that lies clear of the other bands, so it gets no split-off energy.", "Spins at the valence edge: the band's two branches lie within 1 meV of each other. Near Γ they part by 2αk, with a linear coefficient α of 0.06 eV Å along [0 1 0] and next to nothing across it. The spins keep mostly to one axis, along [1 0 2]. Their component along it makes up 100% of their squared length, with each direction of k weighted by its splitting squared. Rashba's pattern makes up 50% of the spins' squared length, with the same weights.", "Spins at the conduction edge: the band's two branches lie 9.8 meV apart. The edge lies 0.029 Å⁻¹ from the zone-boundary point k = (1, 0, 0), where time reversal makes them meet, and 1.9 meV lower than the band there. Near that point they part by 2αk, with a linear coefficient α of 0.17 eV Å along [0 1 0], 0.14 roughly along [1 0 0], and next to nothing at right angles to both. The spins mix Rashba's pattern with Dresselhaus's. Their component along any one axis makes up at most 61% of their squared length, with each direction of k weighted by its splitting squared. Rashba's pattern makes up 61% of the spins' squared length, with the same weights."]}, "run_times": {"this_property": ["r²SCAN single point, 2 runs (10 atoms): 20 s (32 k-points) and 40 s (128 k-points) on 4 vCPUs (Intel Xeon).", "r²SCAN single point with band energies (10 atoms, 32 k-points, bands at 69 k-points): 17 s on 16 vCPUs (Intel Xeon).", "r²SCAN single point with band energies (10 atoms, 32 k-points, bands at 10 k-points): 16 s on 4 vCPUs (Intel Xeon).", "r²SCAN+SOC single point with band energies (10 atoms, 32 k-points, with a search for the band edges over many further k-points): 21 s on 16 vCPUs (AMD EPYC).", "Together these used 15 vCPU-minutes."]}}